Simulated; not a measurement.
{"material": "Na(110) on PtCoO₂(01−12) (delafossite structure)", "family": "metal films on ceramics with which they would react", "design": {"metal": "Na(110)", "substrate": "PtCoO2(01-12)"}, "interface": "Na(110) on PtCoO₂(01−12) (delafossite structure)", "metal_structure": "bcc", "model": "A clean film on a clean face, at 0 K. It is strained to a common cell with at least six of its atoms to a layer, and never to a smaller one or a multiple of that, even where the two lattices match, so it usually meets the face at many different sites. The work of adhesion is the work to part them, or twice the metal's surface energy if that is less. The contact angle follows from it by the Young–Dupré equation.", "method": "r²SCAN+rVV10 with PAW at 450 eV, in the DFT code. The learned potential PET-MAD searched for the face's reconstruction and the film's placing, and DFT relaxed the lowest that it found, with the ceramic's lower half held and the film's outer layers rigid. There is no dipole correction. Each material's crystal and surface energy, and an insulator's band edges, were calculated once beforehand, and aren't among this design's timed runs.", "check_against_measurements": {"summary": "This method failed its check. On 45 pairs that would react, changes in the work of adhesion were 1.3 J/m² from those of liquid drops, mostly read at second hand, where 0.45 was allowed and predicting none gives 0.94. Under half of the large changes had the right sign. The drops' works were divided by 0.78, for temperature. A real drop lies on the products of its reaction, while this film lies on the unreacted crystal. The angle was not scored, and the height and any barrier are unchecked.", "properties": {}}, "known_limit": "There is no Hubbard U, and no spin unless the metal is a magnet, so the oxide's metal ions at the cut face may be poorly described.", "caution": "Some of these results are doubtful; see the notes after them.", "work_of_adhesion_J_per_m2": 0.53, "work_to_part_J_per_m2": 1.51, "work_to_part_before_sides_relax_J_per_m2": 1.8, "work_to_part_by_PET_MAD_J_per_m2": 1.37, "given_back_as_sides_relax_J_per_m2": {"film": 0.16, "ceramic": 0.12}, "contact_angle_degrees": 0, "metal_surface_energy_J_per_m2": 0.26, "ceramic_surface_energy_mean_of_both_faces_J_per_m2": 1.89, "first_layer_above_highest_ceramic_atom_angstrom": 1.67, "first_layer_to_nearest_ceramic_atom": {"Na–O": {"least_angstrom": 2.24, "mean_angstrom": 2.62, "film_atoms": 7, "film_atoms_near_the_least": 4, "near_means_within_angstrom": 0.35}, "Na–Co": {"least_angstrom": 2.76, "mean_angstrom": 2.93, "film_atoms": 7, "film_atoms_near_the_least": 7, "near_means_within_angstrom": 0.35}, "Na–Pt": {"least_angstrom": 2.85, "mean_angstrom": 2.99, "film_atoms": 7, "film_atoms_near_the_least": 6, "near_means_within_angstrom": 0.35}}, "in_the_top_angstrom_of_a_cell_of_the_bare_face": "1 O, 1 Co and 1 Pt", "area_angstrom2": 86.3, "film_principal_strains": [0.0206, -0.0357], "angle_as_laid_between_film_shortest_in_plane_bond_and_face_shortest_repeat_degrees": 13.6, "k_mesh": [4, 2, 1], "crystals": ["PtCoO₂ is indexed in R-3m, with a = 2.811 Å, c = 17.763 Å, as DFT relaxed it. It started from the Materials Project's entry mp-19210, which PET-MAD relaxed first."], "structure_relaxed_by_PET_MAD": {"cell_angstrom": [[2.811, 6.14, 0.0], [-11.245, 6.14, 0.0], [0.0, 0.0, 30.162]], "elements": ["O", "O", "O", "O", "O", "Co", "Co", "Co", "Co", "Co", "Pt", "Pt", "Pt", "Pt", "Pt", "O", "O", "O", "O", "O", "O", "O", "O", "O", "O", "Co", "Co", "Co", "Co", "Co", "Pt", "Pt", "Pt", "Pt", "Pt", "O", "O", "O", "O", "O", "O", "O", "O", "O", "O", "Co", "Co", "Co", "Co", "Co", "Pt", "Pt", "Pt", "Pt", "Pt", "O", "O", "O", "O", "O", "O", "O", "O", "O", "O", "Co", "Co", "Co", "Co", "Co", "Pt", "Pt", "Pt", "Pt", "Pt", "O", "O", "O", "O", "O", "Na", "Na", "Na", "Na", "Na", "Na", "Na", "Na", "Na", "Na", "Na", "Na", "Na", "Na", "Na", "Na", "Na", "Na", "Na", "Na", "Na", "Na", "Na", "Na", "Na", "Na", "Na", "Na"], "positions_angstrom": [[-8.435, 9.327, 5.5], [-5.624, 9.327, 5.5], [-5.624, 3.188, 5.5], [-0.001, 3.188, 5.5], [-2.812, 3.188, 5.5], [-7.029, 10.397, 6.016], [-7.029, 4.258, 6.016], [-4.218, 4.258, 6.016], [1.405, 4.258, 6.016], [-1.407, 4.258, 6.016], [-8.435, 7.451, 6.072], [-5.624, 7.451, 6.072], [-2.812, 7.451, 6.072], [-0.001, 1.312, 6.072], [-0.001, 7.451, 6.072], [-8.435, 11.619, 6.495], [-8.435, 5.479, 6.495], [-5.623, 5.479, 6.495], [-0.001, 5.479, 6.495], [-2.812, 5.479, 6.495], [-7.028, 9.992, 7.828], [-7.028, 3.852, 7.828], [-4.217, 3.852, 7.828], [1.406, 3.852, 7.828], [-1.406, 3.852, 7.828], [-8.434, 11.143, 8.325], [-8.434, 5.004, 8.325], [-5.623, 5.004, 8.325], [0.0, 5.004, 8.325], [-2.811, 5.004, 8.325], [-7.028, 8.072, 8.358], [-4.217, 8.072, 8.358], [-1.405, 8.072, 8.358], [-9.839, 8.072, 8.358], [-1.405, 1.933, 8.358], [-7.028, 6.148, 8.867], [-4.217, 6.148, 8.867], [-1.406, 6.148, 8.867], [-9.84, 6.148, 8.867], [1.406, 6.148, 8.867], [-8.428, 10.642, 10.16], [-5.615, 10.645, 10.165], [-5.618, 4.505, 10.165], [0.0, 4.504, 10.156], [-2.814, 4.506, 10.16], [-9.833, 5.642, 10.699], [-7.022, 5.645, 10.704], [-4.217, 5.645, 10.705], [1.407, 5.64, 10.691], [-1.408, 5.644, 10.696], [-8.424, 8.707, 10.669], [-5.615, 8.711, 10.68], [-2.811, 8.712, 10.686], [0.008, 2.566, 10.658], [-2.819, 2.57, 10.663], [-8.428, 6.789, 11.221], [-5.618, 6.794, 11.226], [-2.81, 6.792, 11.231], [0.005, 0.644, 11.206], [-0.001, 6.788, 11.207], [-7.02, 11.298, 12.566], [-7.006, 5.162, 12.565], [-4.212, 5.158, 12.565], [1.402, 5.15, 12.54], [-1.402, 5.15, 12.544], [-8.413, 6.34, 13.055], [-5.611, 6.355, 13.067], [-2.8, 6.319, 13.06], [-0.013, 0.217, 13.032], [0.004, 6.346, 13.032], [-7.028, 9.346, 13.071], [-4.194, 9.348, 13.095], [-4.208, 3.203, 13.097], [1.404, 3.191, 13.041], [-1.398, 3.196, 13.008], [-7.032, 7.42, 13.728], [-4.196, 7.405, 13.738], [-1.38, 7.4, 13.723], [-9.849, 7.395, 13.683], [-1.405, 1.282, 13.619], [-2.81, 10.806, 15.378], [-2.722, 7.615, 15.51], [2.873, 10.538, 15.279], [-7.111, 11.332, 15.273], [-5.621, 8.241, 15.343], [-10.983, 14.378, 15.332], [-5.808, 14.362, 15.339], [-1.316, 12.358, 18.71], [-0.896, 8.905, 18.78], [-0.538, 5.39, 18.701], [-4.853, 13.055, 18.658], [-4.538, 9.66, 18.663], [-8.472, 14.008, 18.527], [-8.187, 10.428, 18.689], [-2.802, 10.909, 21.686], [-2.401, 7.401, 21.686], [0.812, 10.032, 21.686], [-6.417, 11.786, 21.686], [-6.015, 8.278, 21.686], [-10.032, 12.664, 21.686], [-6.819, 15.295, 21.686], [-1.196, 12.225, 24.662], [-0.794, 8.717, 24.662], [-0.393, 5.208, 24.662], [-4.81, 13.102, 24.662], [-4.409, 9.594, 24.662], [-8.425, 13.979, 24.662], [-8.024, 10.471, 24.662]]}, "structure_relaxed_by_DFT": {"cell_angstrom": [[2.811, 6.14, 0.0], [-11.245, 6.14, 0.0], [0.0, 0.0, 30.162]], "elements": ["O", "O", "O", "O", "O", "Co", "Co", "Co", "Co", "Co", "Pt", "Pt", "Pt", "Pt", "Pt", "O", "O", "O", "O", "O", "O", "O", "O", "O", "O", "Co", "Co", "Co", "Co", "Co", "Pt", "Pt", "Pt", "Pt", "Pt", "O", "O", "O", "O", "O", "O", "O", "O", "O", "O", "Co", "Co", "Co", "Co", "Co", "Pt", "Pt", "Pt", "Pt", "Pt", "O", "O", "O", "O", "O", "O", "O", "O", "O", "O", "Co", "Co", "Co", "Co", "Co", "Pt", "Pt", "Pt", "Pt", "Pt", "O", "O", "O", "O", "O", "Na", "Na", "Na", "Na", "Na", "Na", "Na", "Na", "Na", "Na", "Na", "Na", "Na", "Na", "Na", "Na", "Na", "Na", "Na", "Na", "Na", "Na", "Na", "Na", "Na", "Na", "Na", "Na"], "positions_angstrom": [[-8.435, 9.327, 5.5], [-5.624, 9.327, 5.5], [-5.624, 3.188, 5.5], [-0.001, 3.188, 5.5], [-2.812, 3.188, 5.5], [-7.029, 10.397, 6.016], [-7.029, 4.258, 6.016], [-4.218, 4.258, 6.016], [1.405, 4.258, 6.016], [-1.407, 4.258, 6.016], [-8.435, 7.451, 6.072], [-5.624, 7.451, 6.072], [-2.812, 7.451, 6.072], [-0.001, 1.312, 6.072], [-0.001, 7.451, 6.072], [-8.435, 11.619, 6.495], [-8.435, 5.479, 6.495], [-5.623, 5.479, 6.495], [-0.001, 5.479, 6.495], [-2.812, 5.479, 6.495], [-7.028, 9.992, 7.828], [-7.028, 3.852, 7.828], [-4.217, 3.852, 7.828], [1.406, 3.852, 7.828], [-1.406, 3.852, 7.828], [-8.434, 11.143, 8.325], [-8.434, 5.004, 8.325], [-5.623, 5.004, 8.325], [0.0, 5.004, 8.325], [-2.811, 5.004, 8.325], [-7.028, 8.072, 8.358], [-4.217, 8.072, 8.358], [-1.405, 8.072, 8.358], [-9.839, 8.072, 8.358], [-1.405, 1.933, 8.358], [-7.028, 6.148, 8.867], [-4.217, 6.148, 8.867], [-1.406, 6.148, 8.867], [-9.84, 6.148, 8.867], [1.406, 6.148, 8.867], [-8.428, 10.64, 10.167], [-5.616, 10.643, 10.172], [-5.62, 4.504, 10.172], [0.001, 4.501, 10.165], [-2.813, 4.504, 10.169], [-9.833, 5.649, 10.702], [-7.022, 5.651, 10.705], [-4.216, 5.652, 10.705], [1.408, 5.648, 10.693], [-1.405, 5.652, 10.697], [-8.424, 8.714, 10.692], [-5.615, 8.718, 10.702], [-2.81, 8.718, 10.704], [0.007, 2.574, 10.687], [-2.818, 2.578, 10.689], [-8.429, 6.801, 11.211], [-5.617, 6.803, 11.213], [-2.81, 6.805, 11.22], [0.007, 0.658, 11.197], [-0.0, 6.8, 11.194], [-7.025, 11.31, 12.54], [-7.012, 5.17, 12.539], [-4.214, 5.164, 12.538], [1.404, 5.169, 12.515], [-1.399, 5.169, 12.518], [-8.418, 6.338, 13.067], [-5.612, 6.35, 13.077], [-2.802, 6.314, 13.061], [-0.014, 0.224, 13.039], [0.007, 6.354, 13.043], [-7.03, 9.362, 13.062], [-4.196, 9.364, 13.08], [-4.211, 3.22, 13.077], [1.407, 3.219, 13.037], [-1.396, 3.221, 13.006], [-7.03, 7.433, 13.7], [-4.196, 7.42, 13.712], [-1.385, 7.421, 13.692], [-9.847, 7.415, 13.659], [-1.402, 1.299, 13.603], [-2.808, 10.761, 15.402], [-2.712, 7.527, 15.536], [2.848, 10.533, 15.347], [-7.139, 11.302, 15.3], [-5.627, 8.239, 15.363], [-10.962, 14.388, 15.374], [-5.841, 14.356, 15.381], [-1.3, 12.332, 18.65], [-0.939, 8.879, 18.723], [-0.537, 5.389, 18.675], [-4.85, 13.085, 18.629], [-4.559, 9.65, 18.604], [-8.499, 14.03, 18.513], [-8.198, 10.453, 18.642], [-2.814, 10.906, 21.633], [-2.413, 7.397, 21.633], [0.8, 10.028, 21.633], [-6.429, 11.783, 21.633], [-6.027, 8.274, 21.633], [-10.044, 12.66, 21.633], [-6.831, 15.291, 21.633], [-1.208, 12.221, 24.61], [-0.806, 8.713, 24.61], [-0.405, 5.205, 24.61], [-4.822, 13.098, 24.61], [-4.421, 9.59, 24.61], [-8.437, 13.975, 24.61], [-8.036, 10.467, 24.61]]}, "work_of_adhesion_is_capped": "The calculated work to part is larger than the metal's own work of cohesion, so the work of adhesion is the latter. The work to part is the interface's, and a margin of under about 0.1 J/m² doesn't settle which would break first.", "notes_on_the_results": {"warnings": ["The first layer's atoms have moved sideways against one another by 1.2 Å in rms, so that layer has turned or rearranged under the rest of the film, and the results are for that structure. In PET-MAD this placing takes 1.37 J/m² to part, against a median of 1.33 for all 16.", "By PET-MAD's energies of known phases, these two would react, by 0.49 eV an atom. This is their contact before any new phase has grown."]}, "run_times": ["search of a film's placings with PET-MAD (108 atoms): 80 s on 16 vCPUs (AMD EPYC).", "r²SCAN+rVV10 relaxation of a slab, 5 runs (28 to 108 atoms): 27 to 336 s each on 16 vCPUs (AMD EPYC, Intel Xeon)."]}